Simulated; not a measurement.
{"material": "amorphous SiO₂/largely crystalline HfO₂ with an oxide layer of 50% La and 50% Lu, at 3.6×10¹⁴ cations/cm²", "family": "thinner and thicker dipole layers between amorphous silica and largely crystalline hafnia", "design": {"dopant": "Lu", "codopant": "La", "share": 50, "cations": 4}, "added_cations_1e14_per_cm2": {"La": 1.81, "Lu": 1.81}, "method": "Learned potentials made this structure. NEP89 quenched the two films, and PET-MAD relaxed them, and then, with every mass set to 25 u, melted the middle of the stack at 5000 K, held it at 3200 K for 4.5 ps, cooled it to 1400 K in 9 ps and then to 100 K, and relaxed it. r²SCAN at 500 eV (PAW, Γ point, dipole correction) then relaxed it for up to 12 steps, towards 0.12 eV/Å. Atoms tagged 0 stayed where the potentials put them, and those tagged 2 moved as one body. The undoped stacks' and crystalline oxides' values were calculated beforehand in the DFT code, with the same PAW files. A threshold shift is the vacuum step of a blank, which is the same stack with a layer of HfO₂, less this stack's. The blank's layer has as many cations as this one. What HSE06 adds to the blank is taken from a blank with eight. No cell was tested for whether bonds still join the silica to the hafnia.", "check_against_measurements": "At this dose the method failed its check. With La, Al and Y, mean shifts from the blank were 0.165 V off, where predicting no shift gives 0.166, though the three came out in the measured order. From the stack with no layer, which wasn't the check's zero, they were 0.05 V off. The measured values were interpolated or scaled from other doses, and the other elements and quantities are unchecked at this one. Measured with La alone, in other stacks: −55 mV for each 10¹⁴/cm² (Suarez-Segovia et al., IEEE Electron Device Letters), and −0.35 V from a cap of unknown dose (Sato et al., VLSI Symposium 2008). No measured shift was compared for Lu.", "limits": "There is no silicon channel, gate metal or fixed charge, and the layer was put at the interface by hand. The potentials have no explicit long-range electrostatics. PET-MAD's energies favour large dipoles more than r²SCAN's do, so it probably exaggerates differences between layers. The slab's free faces can set its gap. The melt's height is fixed by an assumed volume for each oxide, which the added thickness mostly repeats.", "note": "This is one small glass. Its step scatters from glass to glass by 0.6 to 1.2 V, depending on the layer, so only the mean of many is a prediction. A state's shares are as the DFT code divides it among the atoms, and another division would give other shares.", "zero_of_the_shifts": "The blank only adds HfO₂ to HfO₂, which should shift nothing, yet its vacuum step lies 0.21 ± 0.05 V from that of the stack with no layer, for an unknown cause. So the zero of these shifts is unsure by about that much, and those from the blank were mostly more negative than the measured ones.", "threshold_shift_of_all_cells_V": {"mean": -0.319, "standard_error": 0.07, "cells": 128, "mean_from_the_stack_with_no_layer": -0.106}, "r2SCAN": {"vacuum_step_hafnia_less_silica_eV": 0.302, "slab_gap_eV": 3.299, "highest_filled_state_shares": {"O": 0.95, "Si": 0.0, "Hf": 0.05, "Lu": 0.0, "La": 0.0}, "lowest_empty_state_shares": {"O": 0.56, "Si": 0.43, "Hf": 0.01, "Lu": 0.0, "La": 0.0}, "threshold_shift_V": -1.631, "largest_force_left_eV_per_angstrom": 0.054, "dopants": {"La": {"effective_coordination_number": 5.79, "oxygen_bond_angstrom": 2.483, "share_of_its_oxygens_on_Si": 0.36, "share_of_its_oxygens_on_Hf": 0.79}, "Lu": {"effective_coordination_number": 5.19, "oxygen_bond_angstrom": 2.18, "share_of_its_oxygens_on_Si": 0.33, "share_of_its_oxygens_on_Hf": 0.83}}, "Si_O_Si_bridges": 44, "oxygens_on_one_Si": 8, "O_O_bonds": 0}, "structure_from_the_learned_potentials": {"cell_angstrom": [10.5, 10.5, 28.0], "elements": "O Si O O Si O O O Si O O O Si Si O O Si O O Si Si Si O O O O O O O Si Si O O Si O Si Si O Si O O O O O O O Si O O Si O Si O Si O Si O O O Si O O O Si O O Si Si O O O O O O Hf O O Hf O Hf O Hf O O Hf O O O O O O Hf O O Hf Hf O O Hf O Hf O O O O O O Hf Hf Hf O Hf O Hf Hf O Hf O O O O Hf O O O Hf Hf O O Hf O O O Hf O O Hf O O O Hf O O O Lu La Lu La O O O O O O", "tags": "1110100111100111100000000110110111001101000010001111101001101001000010112221222212112121221121211111221121111122211211221122122112221211122212211111111111", "positions_angstrom": [[0.982, 8.968, 12.155], [0.992, 10.299, 13.104], [6.048, 6.254, 9.147], [5.727, 4.44, 7.393], [4.2, 8.099, 11.741], [9.86, 3.636, 5.994], [4.069, 10.345, 7.732], [9.999, 0.302, 13.302], [2.558, 9.844, 15.808], [6.938, 3.923, 9.799], [5.612, 7.842, 12.454], [3.89, 1.062, 5.39], [5.192, 7.603, 6.178], [6.091, 0.955, 11.114], [0.909, 4.474, 9.686], [3.226, 5.746, 9.204], [1.591, 5.878, 9.33], [2.062, 2.992, 5.742], [9.553, 6.292, 6.152], [6.739, 4.906, 8.551], [4.602, 10.347, 6.187], [10.162, 10.208, 6.619], [0.714, 2.523, 7.93], [4.682, 3.587, 5.305], [3.867, 2.398, 7.648], [7.997, 7.259, 13.114], [2.591, 0.79, 16.618], [0.279, 1.008, 5.822], [8.792, 2.119, 9.12], [8.29, 8.461, 9.366], [3.622, 2.554, 6.028], [1.173, 6.944, 10.5], [6.56, 9.977, 11.489], [7.103, 8.584, 12.432], [6.201, 0.14, 6.354], [4.479, 6.776, 9.021], [1.377, 7.404, 12.057], [0.513, 1.888, 10.375], [4.22, 1.172, 8.674], [3.105, 1.01, 9.886], [7.399, 4.626, 5.417], [4.439, 8.884, 5.48], [8.222, 4.952, 7.864], [5.248, 6.187, 5.383], [5.622, 1.154, 9.518], [1.017, 6.368, 7.859], [5.783, 4.693, 5.801], [9.318, 7.638, 8.487], [0.516, 6.515, 13.135], [0.43, 3.475, 10.894], [3.684, 9.607, 11.761], [3.333, 0.626, 11.45], [1.5, 9.961, 14.594], [8.778, 4.847, 6.318], [8.07, 8.194, 10.868], [7.301, 9.563, 6.857], [8.658, 9.953, 6.078], [4.703, 1.412, 11.963], [2.982, 7.205, 12.373], [10.303, 7.266, 7.243], [7.314, 1.972, 11.377], [10.142, 0.188, 8.174], [4.367, 7.405, 7.548], [8.109, 2.945, 10.36], [7.586, 9.566, 8.46], [0.325, 8.695, 6.589], [10.347, 1.604, 8.941], [0.586, 2.57, 6.314], [9.311, 3.733, 11.114], [6.732, 8.081, 6.455], [2.105, 0.901, 12.485], [4.344, 7.878, 10.148], [8.791, 9.542, 20.68], [5.292, 6.819, 20.879], [1.792, 8.294, 22.265], [5.089, 9.083, 17.672], [3.533, 1.898, 22.689], [0.038, 0.457, 21.159], [5.285, 4.29, 20.683], [0.038, 5.706, 21.166], [2.045, 8.696, 16.861], [5.294, 8.293, 22.27], [0.87, 3.071, 17.523], [7.883, 9.582, 16.584], [7.039, 0.455, 21.166], [6.408, 4.638, 16.786], [7.037, 1.895, 22.694], [6.915, 5.495, 19.067], [0.042, 9.589, 22.632], [1.789, 6.819, 20.877], [9.013, 6.271, 16.561], [9.049, 10.142, 18.233], [1.788, 1.57, 20.873], [9.96, 8.204, 15.135], [8.786, 3.042, 22.27], [8.881, 10.29, 14.947], [8.335, 1.791, 15.09], [3.544, 5.842, 19.073], [5.427, 0.517, 18.225], [3.169, 3.054, 18.763], [1.786, 3.041, 22.266], [7.045, 9.589, 22.642], [0.032, 5.51, 18.907], [1.347, 3.716, 12.131], [3.541, 7.149, 22.689], [5.413, 6.974, 15.303], [5.71, 0.927, 16.277], [5.158, 4.358, 18.493], [9.267, 6.468, 14.344], [1.944, 4.699, 18.222], [0.038, 1.894, 22.69], [3.539, 5.706, 21.164], [8.79, 6.82, 20.878], [10.134, 2.645, 15.859], [1.91, 1.529, 18.397], [8.788, 1.572, 20.877], [8.652, 5.084, 18.155], [10.018, 0.601, 16.545], [3.544, 9.591, 22.641], [0.043, 7.147, 22.693], [0.176, 0.629, 19.059], [0.228, 7.464, 16.87], [5.297, 9.54, 20.684], [5.289, 1.568, 20.88], [3.816, 4.617, 16.926], [8.792, 8.293, 22.267], [7.038, 5.705, 21.167], [5.91, 2.553, 18.188], [1.461, 5.91, 16.669], [3.538, 0.456, 21.163], [7.029, 4.337, 22.644], [1.795, 9.54, 20.68], [3.525, 0.314, 19.058], [5.286, 3.043, 22.269], [7.225, 0.283, 19.01], [9.965, 8.425, 18.36], [4.928, 5.118, 15.362], [8.78, 4.292, 20.686], [7.043, 7.145, 22.695], [1.786, 4.29, 20.683], [6.852, 2.649, 16.253], [0.031, 4.337, 22.64], [3.534, 4.34, 22.641], [5.703, 3.244, 14.761], [1.42, 4.575, 13.963], [3.665, 2.04, 14.579], [5.855, 8.965, 15.622], [3.405, 8.301, 18.852], [3.475, 4.39, 14.184], [8.675, 3.331, 17.247], [7.287, 9.492, 13.859], [3.962, 9.761, 15.044], [9.833, 4.504, 14.713], [1.352, 2.633, 14.861]]}, "structure_after_r2SCAN": {"cell_angstrom": [10.5, 10.5, 28.0], "elements": "O Si O O Si O O O Si O O O Si Si O O Si O O Si Si Si O O O O O O O Si Si O O Si O Si Si O Si O O O O O O O Si O O Si O Si O Si O Si O O O Si O O O Si O O Si Si O O O O O O Hf O O Hf O Hf O Hf O O Hf O O O O O O Hf O O Hf Hf O O Hf O Hf O O O O O O Hf Hf Hf O Hf O Hf Hf O Hf O O O O Hf O O O Hf Hf O O Hf O O O Hf O O Hf O O O Hf O O O Lu La Lu La O O O O O O", "tags": "1110100111100111100000000110110111001101000010001111101001101001000010112221222212112121221121211111221121111122211211221122122112221211122212211111111111", "positions_angstrom": [[1.047, 9.207, 11.917], [1.051, 10.507, 12.919], [6.042, 6.248, 9.144], [5.727, 4.44, 7.393], [4.232, 8.211, 11.672], [9.86, 3.636, 5.994], [4.069, 10.345, 7.732], [10.081, 0.568, 13.056], [2.66, 10.188, 15.557], [6.936, 3.914, 9.786], [5.646, 7.919, 12.355], [3.89, 1.062, 5.39], [5.192, 7.603, 6.178], [6.136, 0.994, 11.03], [0.905, 4.516, 9.651], [3.238, 5.744, 9.207], [1.606, 5.908, 9.32], [2.062, 2.992, 5.742], [9.553, 6.292, 6.152], [6.739, 4.906, 8.551], [4.602, 10.347, 6.187], [10.162, 10.208, 6.619], [0.714, 2.523, 7.93], [4.682, 3.587, 5.305], [3.867, 2.398, 7.648], [7.932, 7.345, 13.094], [2.638, 1.125, 16.364], [0.279, 1.008, 5.822], [8.794, 2.124, 9.09], [8.346, 8.514, 9.374], [3.622, 2.554, 6.028], [1.21, 7.065, 10.395], [6.539, 9.991, 11.331], [7.137, 8.679, 12.363], [6.201, 0.14, 6.354], [4.479, 6.776, 9.021], [1.399, 7.627, 11.916], [0.514, 1.95, 10.367], [4.22, 1.172, 8.674], [3.109, 1.08, 9.854], [7.399, 4.626, 5.417], [4.439, 8.884, 5.48], [8.222, 4.952, 7.864], [5.248, 6.187, 5.383], [5.649, 1.197, 9.448], [1.017, 6.368, 7.859], [5.783, 4.693, 5.801], [9.318, 7.638, 8.487], [0.508, 6.797, 12.983], [0.441, 3.548, 10.894], [3.748, 9.725, 11.686], [3.402, 0.74, 11.41], [1.541, 10.118, 14.397], [8.778, 4.847, 6.318], [8.213, 8.32, 10.894], [7.301, 9.563, 6.857], [8.658, 9.953, 6.078], [4.78, 1.524, 11.878], [2.979, 7.374, 12.306], [10.303, 7.266, 7.243], [7.374, 1.968, 11.345], [10.142, 0.188, 8.174], [4.367, 7.405, 7.548], [8.136, 2.967, 10.336], [7.586, 9.566, 8.46], [0.325, 8.695, 6.589], [10.347, 1.604, 8.941], [0.586, 2.57, 6.314], [9.315, 3.79, 11.062], [6.732, 8.081, 6.455], [2.19, 1.108, 12.395], [4.347, 7.935, 10.086], [9.066, 10.151, 20.325], [5.566, 7.428, 20.524], [2.067, 8.902, 21.91], [5.29, 9.609, 17.442], [3.808, 2.506, 22.334], [0.313, 1.066, 20.804], [5.56, 4.898, 20.328], [0.313, 6.314, 20.811], [2.255, 8.989, 16.604], [5.568, 8.901, 21.915], [0.986, 3.566, 17.324], [8.002, 9.994, 16.39], [7.314, 1.064, 20.811], [6.588, 5.116, 16.383], [7.312, 2.504, 22.339], [7.194, 5.993, 18.706], [0.316, 10.197, 22.277], [2.064, 7.427, 20.522], [9.19, 6.583, 16.39], [9.269, 10.584, 17.977], [2.063, 2.178, 20.518], [10.021, 8.507, 14.964], [9.06, 3.65, 21.915], [9.004, 10.622, 14.749], [8.485, 2.135, 14.825], [3.778, 6.386, 18.693], [5.669, 1.042, 17.952], [3.379, 3.59, 18.373], [2.061, 3.65, 21.912], [7.32, 10.197, 22.288], [0.366, 6.157, 18.512], [1.324, 3.918, 12.121], [3.816, 7.758, 22.334], [5.408, 7.473, 15.124], [5.852, 1.398, 15.975], [5.404, 4.914, 18.114], [9.331, 6.715, 14.254], [2.214, 5.183, 17.782], [0.313, 2.503, 22.335], [3.814, 6.315, 20.809], [9.065, 7.428, 20.523], [10.283, 3.007, 15.636], [2.114, 2.042, 18.103], [9.063, 2.181, 20.522], [8.949, 5.406, 17.992], [10.185, 0.953, 16.253], [3.818, 10.2, 22.286], [0.318, 7.755, 22.338], [0.39, 1.149, 18.732], [0.398, 7.782, 16.649], [5.572, 10.148, 20.329], [5.564, 2.177, 20.525], [4.012, 5.11, 16.546], [9.067, 8.901, 21.912], [7.313, 6.313, 20.812], [6.076, 3.082, 17.842], [1.572, 6.186, 16.088], [3.813, 1.064, 20.808], [7.304, 4.946, 22.289], [2.07, 10.149, 20.325], [3.776, 0.909, 18.734], [5.56, 3.652, 21.914], [7.486, 0.89, 18.695], [10.216, 8.897, 18.073], [5.11, 5.577, 14.972], [9.055, 4.9, 20.331], [7.318, 7.754, 22.34], [2.061, 4.899, 20.328], [7.027, 3.101, 15.91], [0.306, 4.946, 22.285], [3.809, 4.949, 22.286], [5.895, 3.656, 14.403], [1.598, 5.003, 13.9], [3.866, 2.418, 14.354], [5.967, 9.427, 15.418], [3.59, 8.845, 18.584], [3.665, 4.772, 13.828], [8.821, 3.697, 17.011], [7.41, 9.714, 13.66], [4.058, 10.209, 14.768], [9.902, 4.763, 14.529], [1.574, 3.054, 14.76]]}, "run_times": ["melt and quench of 2 cells with the learned potential PET-MAD, 64 runs (154 atoms): 2,233 to 4,545 s each on 4 vCPUs (AMD EPYC, Intel Xeon).", "r²SCAN relaxation, 128 runs (154 atoms): 103 to 852 s each on 16 vCPUs (AMD EPYC, Intel Xeon).", "HSE06 single point, 4 runs (154 atoms): 422 to 694 s each on 16 vCPUs (AMD EPYC)."]}